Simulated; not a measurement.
{"formula": "Sr6Bi2NS", "space_group": "Fm-3m", "property": "optical response and colour of a metal", "method": {"name": "r²SCAN+rVV10", "program": "dft", "known_error": "In our tests on 21 metals, its reflectance near 633 nm missed the measured one by 4 percentage points in the median, but by 19 to 28 in copper, TiN and AuAl₂, and in an earlier test by 38 in VN."}, "notes": ["The spectrum is that of independent particles, without local fields or spin–orbit coupling. The free electrons' damping isn't calculated, but taken as 0.1 eV. The transitions between bands are smeared by 0.1 eV, and their lifetimes, which would smooth peaks and dips, are left out.", "A reflectance is a flat surface's at normal incidence, and the colour is that of its mirror reflection in daylight. They and ε are means over polarisations. The film is free-standing and has that mean ε, and the sunlight is AM1.5G. The sphere is far smaller than the wavelength, and a value for a range is a mean over photon energy.", "The lowest plasmon is taken as the first energy at which ε₁ rises through zero with an ε₂ under 2, or under 5 if that zero is sharp. The strongest peak of energy loss can lie far higher."], "structure": {"cell": {"a": 10.829}, "sites": [["Sr", "24e", 0.2358, 0, 0], ["Bi", "8c", 0.25, 0.25, 0.25], ["N", "4a", 0, 0, 0], ["S", "4b", 0.5, 0.5, 0.5]], "relaxed_in": "r²SCAN+rVV10", "starting_structure": "a calculated one from the Alexandria database"}, "values": {"unscreened_plasma_energy_of_free_electrons_eV": 2.75, "lowest_plasmon_eV": 5.36, "interband_onset_eV": null, "reflectance_percent": {"450 nm": 37, "550 nm": 29, "633 nm": 22, "650 nm": 21}, "permittivity_at_633_nm": {"ε1": 7.6, "ε2": 0.91}, "interband_ε2": {"0.5 eV": 9.6, "0.75 eV": 6.3, "1 eV": 6.6, "1.25 eV": 1.9, "1.5 eV": 0.94, "2 eV": 0.96, "3 eV": 12, "5 eV": 3.0}, "colour_CIELAB": {"L*": 61, "a*": -6, "b*": -11, "C*": 12}, "sunlight_absorbed_by_an_opaque_piece_percent": 68, "daylight_through_a_10_nm_film_percent": 63, "absorption_of_a_small_sphere_in_water_um2_per_um3": {"400 to 700 nm": 7.2, "700 to 1350 nm": 13}, "mean_interband_ε2_from_800_to_2500_nm": 4.8}, "ground_state": {"method": "r²SCAN+rVV10", "program": "dft", "energy_above_hull_meV_per_atom": 94, "magnetic_order": "none"}, "notes_on_the_results": {"notes": ["The mean ε₁ first rises through zero at 1.27 eV, but with an ε₂ of 2.2 that is too damped to count as a plasmon. With such a loss a zero counts only if its width is under a fifth of its energy, and this one's width is 0.26 eV, which depends on the assumed damping. The lowest zero that is sharp, or has little loss, is the plasmon at 5.36 eV.", "Up to 8 eV, the mean ε₂ of the transitions between bands has local peaks of 12 at 3.0 eV, 16 at 3.8 eV, 4.3 at 5.8 eV and 3.2 at 7.4 eV. It is already over 1 at 0.3 eV, the lowest energy that is looked at, so no onset is given. But it falls under 1 higher up. Counting only energies below 5 eV, it stays there longest from 1.50 eV, and that stretch ends at 2.01 eV. A clear window, in which it stays under 1 just above the plasmon, is looked for only where the plasmon lies under 5 eV.", "Between 0.5 and 5 eV, a small sphere of it in water absorbs with its most prominent peak at 4.88 eV, where its cross-section for each volume is 140 μm² per μm³ and ε is −2.2 + 3.2i. The sphere's plasmon needs ε₁ near −3.5 and a small ε₂.", "The remaining notes are on the crystal's structure and ground state.", "The crystal's relaxation began in space group I4/mmm with 10 atoms in the primitive cell, and ended within 0.03 Å of the higher symmetry of space group Fm-3m."]}, "run_times": {"this_property": ["r²SCAN+rVV10 single point with independent-particle optics (10 atoms, 192 k-points, 116 empty bands, k·p interpolation between the k-points): 22 min on 4 vCPUs (AMD EPYC)."]}}